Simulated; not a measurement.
{"formula": "TiAuZn", "space_group": "P-6m2", "property": "orbital make-up of the electronic states", "method": {"name": "r²SCAN, with Löwdin's projections of the states", "program": "our DFT code", "known_error": "In our tests on 61 crystals, our DFT code and VASP agreed within 0.05 eV on a centre and 1 point on a share nine times in ten, but another choice of orbitals often changes a share by 10 to 60% of itself, and typically moves a centre by 0.1 eV, or by 0.3 for an early metal's d and 0.7 for a metal's p."}, "notes": ["Our DFT code projects the states on free atoms' orbitals, made orthogonal by Löwdin's method, and our own script averages over energy, so counts and shares are approximate.", "A shell's centre is the mean energy of the middle 80% of its filled states, over all its element's atoms, and its marks are the means around their 10% and 90% points. Its count includes its share of the bonds, so a formally empty shell has one too.", "In our tests against measurement (in arXiv:1505.05245 and arXiv:2007.11150), r²SCAN put the d states of Zn and Cd 1.6 to 3.2 eV too high.", "Energies are from the Fermi level, and states are counted down to −12 eV, or −17 for Ti 3d and Zn 3d. A shell may have gaps between its marks, so its centre is a mean and needn't be a level. Weight in a distant band can pull a mark far out, and the centre too.", "Densities of states are of both spins, and are converged to about 5%, except beside narrow peaks and in dips. Those at the Fermi level are averaged over about 0.1 eV, so beside a steep edge they take in its tail.", "The rest of the states lies in shells that aren't named, such as most elements' outer s, or in no orbital, as between the atoms. Most metals' empty p shells aren't projected on, so their neighbours' counts and shares take in part of that weight.", "These states are calculated without spin–orbit coupling, which would split Au 5d.", "The remaining notes are on the crystal's structure and ground state.", "A non-collinear magnetic order, of which none was calculated, may be lower.", "r²SCAN can give a metal moments that are too large, or that the real one lacks, and can choose the wrong order."], "caution": "The crystal's structure or ground state is in some doubt; see the notes after the results.", "values": {"filled_shells": {"Ti 3d": {"electrons_per_atom": 3.0, "centre_eV": -1.62, "lower_mark_eV": -5.5, "upper_mark_eV": -0.2}, "Au 5d": {"electrons_per_atom": 9.6, "centre_eV": -5.23, "lower_mark_eV": -6.9, "upper_mark_eV": -3.7}, "Zn 3d": {"electrons_per_atom": 9.9, "centre_eV": -7.51, "lower_mark_eV": -7.8, "upper_mark_eV": -6.4}}, "states_at_the_fermi_level_per_eV_per_atom": 0.58, "mean_states_per_eV_per_atom_in_ranges_from_the_fermi_level": {"−1.5 to 0 eV": 0.69, "−0.3 to 0 eV": 0.61, "0 to 0.3 eV": 0.47, "0 to 1.5 eV": 0.86}, "shares_at_the_fermi_level_percent": {"Ti 3d": 67, "Au 5d": 6, "Zn 3d": 1, "the rest": 26}, "states_at_the_fermi_level_per_eV_per_atom_of_its_element": {"Ti 3d": 1.17, "Au 5d": 0.1, "Zn 3d": 0.011}}, "structure": {"cell": {"a": 4.386, "c": 2.903}, "sites": [["Ti", "1a", 0, 0, 0], ["Au", "1d", "1/3", "2/3", 0.5], ["Zn", "1f", "2/3", "1/3", 0.5]], "relaxed_in": "r²SCAN", "starting_structure": "a calculated one from the Alexandria database"}, "ground_state": {"method": "r²SCAN", "program": "our DFT code", "energy_above_hull_meV_per_atom": 50, "magnetic_order": "antiferromagnetic"}, "notes_on_the_results": {"notes": ["Within 1.5 eV of the Fermi level the density of states, per eV and atom and averaged over about 0.1 eV, is highest (1.30) at +1.30 eV. Within 1.5 eV of the Fermi level it is lowest (0.41) at +0.25 eV.", "The remaining notes are on the crystal's structure and ground state.", "The crystal lies 50 meV per atom above another structure of this formula, one built by analogy with a form of CeAuZn, in space group P6_3/mmc."]}, "run_times": {"this_property": ["Our DFT code, r²SCAN single point with density of states, 2 runs (6 atoms, 480 k-points, 3,105-point k-mesh for the density of states, spin-polarised): 41 to 76 s each on 16 vCPUs (Intel Xeon)."]}}